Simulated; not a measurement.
{"formula": "HfNbSi2As2", "space_group": "P4mm", "property": "relaxed structure and formation energy", "method": {"name": "r²SCAN", "program": "dft", "known_error": "On compounds other than oxides and halides in our tests, it missed measured formation enthalpies by 0.06 eV per atom and volumes by 1.6% on average. Its competing phases and elements may have used one too. Put on one zero, their energies agreed within 0.13 meV per atom in nine of ten, but about one magnetic run in fifty ended in another state."}, "notes": ["A learned potential took the relaxation's first steps, and DFT finished it. No distortion of lower symmetry was looked for, except any that an order of spins or orbitals brings, so the crystal may be unstable against one.", "The values with spin–orbit coupling rest on a further run, with no atom moved. All the others leave it out.", "The hull is built from a list of measured and predicted phases of these elements, in the same method. Most of those were relaxed by a learned potential and then loosely by DFT, which in a few left the potential's cell as it was.", "In our tests the cohesive energies of 22 transition metals missed by 0.4 eV per atom on average, and a compound carries its elements' errors in proportion.", "The states at the Fermi level are averaged over about 0.1 eV.", "A label such as As1 counts that element's sites, in the structure's order.", "Our list of phases has no other structure of this formula, so none was compared."], "structure": {"cell": {"a": 3.541, "c": 8.085}, "sites": [["Hf", "1a", 0, 0, 0], ["Nb", "1b", 0.5, 0.5, 0.4819], ["Si", "2c", 0.5, 0, 0.7332], ["As", "1a", 0, 0, 0.3537], ["As", "1b", 0.5, 0.5, 0.1312]], "relaxed_in": "r²SCAN", "before_relaxation": {"source": "a calculated one from the Open Quantum Materials Database", "space_group": "P4mm", "cell": {"a": 3.55, "c": 8.117}, "sites": [["Hf", "1a", 0, 0, 0], ["Nb", "1b", 0.5, 0.5, 0.4834], ["Si", "2c", 0.5, 0, 0.7341], ["As", "1a", 0, 0, 0.3535], ["As", "1b", 0.5, 0.5, 0.1334]]}}, "values": {"formation_energy_eV_per_atom": -0.695, "energy_above_hull_meV_per_atom": 11, "cohesive_energy_eV_per_atom": 5.34, "band_gap_eV": 0.0, "states_at_fermi_level_per_eV_per_atom": 0.25, "unenhanced_sommerfeld_coefficient_mJ_per_K2_per_mol_of_atoms": 0.59, "density_g_per_cm3": 7.82, "volume_Å3_per_atom": 16.89, "magnetic_order": "none", "formation_energy_with_spin_orbit_eV_per_atom": -0.695, "band_gap_with_spin_orbit_eV": 0.0, "states_at_fermi_level_with_spin_orbit_per_eV_per_atom": 0.25, "dimensions_of_bonding": 3, "is_polar": true, "nearest_neighbours_Å": {"Si–Si": 2.5, "Nb–Si": 2.69, "Nb–As": 2.71, "Hf–As": 2.72}, "neighbours": {"Hf": "5 As (4 at 2.72 and 1 at 2.86 Å), 4 Si at 2.79 Å and 4 Hf at 3.54 Å", "Nb": "4 Si at 2.69 Å, 5 As (4 at 2.71 and 1 at 2.84 Å) and 4 Nb at 3.54 Å", "Si": "4 Si at 2.50 Å, 2 Nb at 2.69 Å and 2 Hf at 2.79 Å", "As1": "4 Nb at 2.71 Å, 1 Hf at 2.86 Å and 4 As at 3.08 Å", "As2": "4 Hf at 2.72 Å, 1 Nb at 2.84 Å and 4 As at 3.08 Å"}, "lowest_mixture_of_other_formulas": [{"formula": "NbSiAs", "space_group": "P4/nmm", "share_of_atoms": 0.5, "formation_energy_eV_per_atom": -0.644, "structure_is_from": "the Materials Project"}, {"formula": "HfAs", "space_group": "P6_3/mmc", "share_of_atoms": 0.333, "formation_energy_eV_per_atom": -1.151, "structure_is_from": "the Materials Project"}, {"formula": "Si", "share_of_atoms": 0.167}], "energy_above_that_mixture_meV_per_atom": 11}, "notes_on_the_results": {"notes": ["Through its 5 As, Hf shares edges with 4 Hf and 4 Nb, and corners with 4 Hf (Hf–As–Hf 134°). Through its 5 As, Nb shares edges with 4 Hf and 4 Nb, and corners with 4 Nb (Nb–As–Nb 135°). That count leaves out Si.", "The formation energy is relative to hcp Hf, bcc Nb, diamond Si and black As (not its usual form).", "No lower state came from starting with parallel or opposed spins."]}, "run_times": {"relaxation_and_ground_state": ["The learned potential PET-MAD, first guess at the structure, which DFT may not use (6 atoms): 13 s on 4 vCPUs (AMD EPYC).", "r²SCAN single point, 13 runs: from 9 s (6 atoms, 294 k-points, light settings) to 37 s (12 atoms, 192 k-points, spin-polarised, light settings) on 4 vCPUs (AMD EPYC), summing to 3.7 min.", "r²SCAN relaxation (6 atoms, 384 k-points, 6 steps): 20 s on 4 vCPUs (AMD EPYC).", "r²SCAN relaxation (6 atoms, 864 k-points, 4 steps): 13 s on 16 vCPUs (AMD EPYC).", "r²SCAN single point with band energies (6 atoms, 432 k-points, bands at 214 k-points): 23 s on 4 vCPUs (AMD EPYC).", "r²SCAN single point with density of states (6 atoms, 216 k-points, 1,728-point k-mesh for the density of states): 21 s on 4 vCPUs (AMD EPYC).", "r²SCAN+SOC single point with density of states (6 atoms, 216 k-points, 1,728-point k-mesh for the density of states): 24 s on 16 vCPUs (AMD EPYC).", "Together these used 30 vCPU-minutes."]}}